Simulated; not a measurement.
{"formula": "Ca2PtGe3", "space_group": "P6/mmm", "property": "Raman spectrum", "method": {"name": "harmonic modes at Γ, from force constants by perturbation theory in r²SCAN", "program": "The DFT code, with our own scripts for the modes and their symmetries", "known_error": "In our tests on 8 metals, half of 23 measured Raman lines were met within 2.1%, but three were 13 to 15% off."}, "notes": ["Only a few kinds of bond are examined in naming a mode's motion, so it may also stretch others.", "The lines' areas aren't calculated.", "The k-points can move a metal's low modes far: in our tests a denser mesh raised one by half in one metal, and made a large imaginary one real in another.", "The values leave out spin–orbit coupling."], "caution": "Some of these results are doubtful; see the notes after them.", "structure": {"cell": {"a": 8.456, "c": 4.23}, "sites": [["Ca", "1a", 0, 0, 0], ["Ca", "3f", 0.5, 0, 0], ["Pt", "2d", "1/3", "2/3", 0.5], ["Ge", "6m", 0.1672, 0.3344, 0.5]], "relaxed_in": "r²SCAN", "starting_structure": "a calculated one from the Open Quantum Materials Database"}, "values": {"lines_allowed_by_symmetry": 5, "strongest_line_cm-1": null, "strongest_line_percent_of_area": null, "strongest_line_efficiency_1e-9_per_cm_per_sr": null, "total_efficiency_1e-9_per_cm_per_sr": null, "lines": [{"frequency_cm-1": 75, "symmetry": "E2g", "kinetic_energy_and_motion": "Pt 71%, Ge 29%"}, {"frequency_cm-1": 94, "symmetry": "E1g", "kinetic_energy_and_motion": "Ge 100%"}, {"frequency_cm-1": 198, "symmetry": "E2g", "kinetic_energy_and_motion": "Ge 74%, Pt 26%; stretches Pt–Ge"}, {"frequency_cm-1": 245, "symmetry": "A1g", "kinetic_energy_and_motion": "Ge 100%; stretches Pt–Ge and Ge–Ge"}, {"frequency_cm-1": 251, "symmetry": "E2g", "kinetic_energy_and_motion": "Ge 97%; stretches Ge–Ge"}], "optical_modes_by_where_symmetry_allows_them": {"Raman": "A1g + E1g + 3E2g", "infrared": "3A2u + 5E1u", "neither Raman nor infrared": "A2g + 2B1g + 2B1u + 2B2u + 2E2u"}}, "ground_state": {"method": "r²SCAN", "program": "dft", "energy_above_hull_meV_per_atom": 0, "magnetic_order": "none"}, "notes_on_the_results": {"notes": ["In r²SCAN the crystal has no gap, so any laser would be in resonance.", "A separate calculation of its harmonic spectrum, by frozen waves, found no imaginary mode at its own wavevectors."]}, "run_times": {"this_property": ["r²SCAN DFPT Γ-point phonons with their ground state (12 atoms, 432 k-points): 19 min on 16 vCPUs (Intel Xeon)."]}}